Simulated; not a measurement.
{"formula": "ErAl3(BO3)4", "space_group": "R32", "property": "piezoelectric response", "method": {"name": "r²SCAN, from the Berry phases and stresses of strained cells, the Born charges and the vibrations at Γ, at 0 K", "program": "our DFT code", "known_error": "In our tests of r²SCAN on three crystals like wurtzite, d₃₃ was 2 to 20% from the measured one, and a soft crystal's coefficients, or those whose electrons' and atoms' parts largely cancel, can be much further off; none of those tests used our PAW files with 4f in the core."}, "notes": ["The coefficients are the independent ones of one domain, in Voigt's notation, with x along a and y in the plane of a and b. e is for a held strain, and d for a free crystal. Both change sign in the inverted crystal.", "The remaining notes are on the crystal's structure and ground state.", "Er is calculated as trivalent, with its 4f electrons held in the core, so their moment and levels are left out. Its PAW file is pslibrary's, regenerated with an added f projector that was set by agreement with VASP.", "The gap in r²SCAN is usually too narrow, but the 4f levels that are left out, above all Pr's and Tb's, can really lie inside a wide gap, and make the real one narrower still."], "values": {"largest_longitudinal_e_C_per_m2": 0.92, "largest_longitudinal_d_pC_per_N": 5.3, "largest_shear_d_pC_per_N": 11.9, "size_of_hydrostatic_d_pC_per_N": 0.0, "largest_longitudinal_g_mV_m_per_N": 53.9, "largest_thickness_coupling_k2_percent": 2.3, "largest_shear_thickness_coupling_k2_percent": 10.1, "largest_clamped_film_e31f_C_per_m2": 1.49, "largest_harvesting_figure_GPa": 25.5, "e_C_per_m2": {"e11": 0.92, "e14": -0.33}, "d_pC_per_N": {"d11": 5.3, "d14": -7.9}, "elastic_constants_GPa": {"C11": 427, "C12": 213, "C13": 99.0, "C33": 283, "C44": 76.1, "C14": 26.1}}, "structure": {"cell": {"a": 9.269, "c": 7.2}, "sites": [["Er", "3a", 0, 0, 0], ["Al", "9d", 0.5556, 0, 0], ["B", "3b", 0, 0, 0.5], ["B", "9e", 0.4435, 0, 0.5], ["O", "9e", 0.5918, 0, 0.5], ["O", "9e", 0.8512, 0, 0.5], ["O", "18f", 0.0328, 0.2159, 0.1867]], "relaxed_in": "r²SCAN", "starting_structure": "a measured one from the Crystallography Open Database"}, "ground_state": {"method": "r²SCAN", "program": "our DFT code", "energy_above_hull_meV_per_atom": 0, "magnetic_order_without_4f_moments": "none"}, "notes_on_the_results": {"notes": ["The longitudinal e is largest in size along a, at +0.92 C/m². Of that, −0.25 comes from the electrons with the atoms held, and +1.17 from the atoms' shifts, to which the vibration at 104 cm⁻¹ (56% Er, 29% O and 10% Al, by kinetic energy) gives +0.91.", "A plate's most nearly longitudinal thickness vibration has a coupling k² of up to 2.3%, with the plate's normal along a. Along it, the static permittivity with the cell held is 9.7, and the stiffness against stretching is 427 GPa. A shear thickness vibration's k² is up to 10.1%, with the normal along (x, y, z) = (0.00, −0.95, 0.32). Its motion is along (x, y, z) = (1.00, 0.00, 0.00), with an e of 0.93 C/m² in size and a stiffness at zero field of 88.1 GPa. The static permittivity along that normal is 9.8.", "In a film that its substrate holds in the plane, the transverse coefficient e₃₁,f, which is the charge on its faces for a stretch in the plane, is up to 1.49 C/m² in size, with the film's normal along a. With that normal, e₃₁,f is −1.49 C/m² for a stretch along (x, y, z) = (0.00, 0.96, 0.29), against −0.10 for one across that. Of the −1.49, +0.37 comes from the electrons with the atoms held, and −1.86 from the atoms' shifts, to which the vibration at 104 cm⁻¹ (56% Er, 29% O and 10% Al, by kinetic energy) gives −1.49. The harvesting figure e₃₁,f²/ε is up to 25.5 GPa, with the normal along a, where the film's relative permittivity is 9.9.", "In size, the largest longitudinal d is 5.3 pC/N, along a. The largest voltage coefficient g of a plate with electrodes on its faces, which is d over the free crystal's permittivity, both along its normal, is 53.9 mV m/N, along a. The largest shear coefficient of any cut is 11.9 pC/N in size, with the field along (x, y, z) = (0.00, −0.95, 0.32), and the shear in a plane that contains the field. The crystal isn't polar, so an equal pressure on all sides gives no polarisation."]}, "run_times": {"this_property": ["Our DFT code, r²SCAN DFPT Γ-point phonons, permittivity and Born charges with their ground state (20 atoms, 4×4×4 k-mesh): 4.9 min on 16 vCPUs (AMD EPYC).", "Our DFT code, r²SCAN single point with Berry-phase polarisation, 5 runs (20 atoms, 5×5×5 k-mesh): 12 to 34 s each on 4 vCPUs, summing to 2.2 min.", "Together these used 87 vCPU-minutes."]}}